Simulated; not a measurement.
{"formula": "RbCr3S5", "space_group": "C2/m", "property": "Bader charges", "method": {"name": "r²SCAN, with Bader's analysis of the density", "program": "our DFT code", "known_error": "In our tests on over 100 crystals, our DFT code's and VASP's mean charges of an element differed by 0.01 e in the median, and by about 0.3 e at most, in perchlorates, where our DFT code's match a calculation with all the electrons."}, "notes": ["Sites are numbered by element in the order of the structure's list, and are given only where an element's atoms differ by 0.05 e or more.", "A Bader charge is not an oxidation state: in a salt it's usually smaller, and in an alloy it also counts how the atoms share the space.", "Our own script averages the atoms' charges, and gives any maximum of the density on a bond between two like atoms of a non-metal or metalloid to those atoms.", "The remaining notes are on the crystal's structure and ground state.", "r²SCAN can choose the wrong magnetic order, or give one to a crystal that really has none."], "caution": "The crystal's structure or ground state is in some doubt; see the notes after the results.", "values": {"mean_charges_e": {"Rb": 0.82, "Cr": 1.4, "S": -1.01}, "charges_of_unlike_sites_e": {"S1": -1.04, "S2": -1.03, "S3": -0.93, "S4": -1.01, "S5": -1.02}, "mean_basin_volumes_Å3": {"Rb": 26.4, "Cr": 9.7, "S": 24.2}}, "structure": {"cell": {"a": 19.538, "b": 3.533, "c": 12.197, "beta": 123.03}, "sites": [["Rb", "4i", 0.246, 0, 0.3332], ["Cr", "2a", 0, 0, 0], ["Cr", "2c", 0, 0, 0.5], ["Cr", "4i", 0.3363, 0, 0.1112], ["Cr", "4i", 0.486, 0, 0.731], ["S", "4i", 0.0755, 0, 0.8936], ["S", "4i", 0.0912, 0, 0.4175], ["S", "4i", 0.2427, 0, 0.8836], ["S", "4i", 0.4207, 0, 0.8476], ["S", "4i", 0.425, 0, 0.3494]], "relaxed_in": "r²SCAN", "starting_structure": "a calculated one from the Materials Project"}, "ground_state": {"method": "r²SCAN", "program": "our DFT code", "energy_above_hull_meV_per_atom": 0, "magnetic_order": "antiferromagnetic", "kind_of_order_is_decided_in_this_method": false}, "notes_on_the_results": {"notes": ["The remaining notes are on the crystal's structure and ground state.", "The magnetic order is undecided, since the lowest states are too close to rank with confidence.", "In its magnetic order, a distortion shifts atoms by up to 0.03 Å, which is averaged out in the structure that is given.", "Without a U, the gap in r²SCAN of a compound with moments on an open d shell can be several times too narrow."]}, "run_times": {"this_property": ["Our DFT code, r²SCAN single point with Bader charges (36 atoms, 90 k-points, spin-polarised): 3.5 min on 16 vCPUs (AMD EPYC)."]}}